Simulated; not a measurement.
{"formula": "Li2MgSnBr6", "space_group": "R3", "property": "refractive index and optical absorption", "method": {"name": "r²SCAN+rVV10 by independent particles, moved to HSE06's gap, without excitons, local fields, phonons or spin–orbit coupling", "program": "dft", "known_error": "In our tests on 54 crystals with direct gaps over 1.2 eV, it missed the refractive index measured below the gap by 3% on average, while Abbe numbers were about a quarter too high, and absorption near the edge was often only half the measured."}, "notes": ["The onsets share the error of HSE06's gap. In our tests on 31 oxides and halides of Zn, Cd, Ga, In, Ge, Sn or Sb, HSE06's gap was nearly always narrower than the measured one, by 0.55 eV on average.", "Coordinates of k are in the reciprocal axes of the conventional cell.", "The remaining notes are on the crystal's structure and ground state.", "The gap of a halide in r²SCAN+rVV10 is typically 25 to 35% too narrow, by our tests."], "caution": "Some of these results are doubtful; see the notes after them.", "structure": {"cell": {"a": 6.903, "c": 19.032}, "sites": [["Li", "3a", 0, 0, 0], ["Li", "3a", 0, 0, 0.493], ["Mg", "3a", 0, 0, 0.6842], ["Sn", "3a", 0, 0, 0.1904], ["Br", "9b", 0.0014, 0.3353, 0.7541], ["Br", "9b", 0.0145, 0.6313, 0.2608]], "relaxed_in": "r²SCAN+rVV10", "starting_structure": "a calculated one from the Alexandria database"}, "values": {"refractive_index_at_long_wavelengths": 2.04, "electronic_permittivity": 4.16, "refractive_index_at_589_nm": 2.13, "refractive_index_at_589_nm_by_polarisation": {"across c": 2.13, "along c": 2.12}, "birefringence_at_long_wavelengths": 0.014, "birefringence_at_589_nm": 0.014, "abbe_number": 16, "onset_of_direct_absorption_at_1_per_μm_eV": 4.0, "onset_above_band_gap_eV": 0.05, "onset_of_direct_absorption_at_10_per_μm_eV": 4.18, "direct_absorption_at_589_nm_per_μm": 0, "efficiency_of_an_ideal_solar_cell_0.5_μm_thick_by_direct_absorption_percent": 0.0}, "ground_state": {"method": "r²SCAN+rVV10", "program": "dft", "energy_above_hull_meV_per_atom": 45, "magnetic_order": "none"}, "notes_on_the_results": {"notes": ["Every transition is moved up by 0.47 eV, which makes the least direct gap 4.00 eV, as in HSE06. The band gap in HSE06 is 3.95 eV, and without phonons nothing is absorbed between the two.", "The transition across r²SCAN+rVV10's least direct gap, at the zone-boundary point k = (0, 0, 1.5), is allowed: its Kane energy 2|p|²/m is 1.24 eV, as a mean over polarisations (0.00 across c and 3.7 along c).", "Some polarisation reaches 1 per μm at 4.00 eV, and at 4.15 eV all of them do, a spread of 0.14 eV. By axis, it is first reached at 4.15 eV across c and 4.00 eV along c.", "Up to 11 eV, the mean ε₂, smoothed by 0.1 eV, has peaks of 6.3 at 4.5 eV, 6.1 at 5.8 eV and 5.8 at 9.3 eV.", "Spin–orbit coupling, which is left out, narrows the least direct gap by 0.06 eV, and may move the onsets by as much."]}, "run_times": {"this_property": ["HSE06 single point with band energies (10 atoms, 25 k-points, bands at 5 k-points): 31 s on 16 vCPUs (Intel Xeon).", "r²SCAN+rVV10 single point with independent-particle optics (10 atoms, 4×4×4 k-mesh, 84 bands, k·p interpolation between the k-points): 65 s on 4 vCPUs (Intel Xeon).", "r²SCAN+rVV10 single point with independent-particle optics (10 atoms, 4×4×4 k-mesh, 1 k-point for the optics, 24 empty bands): 73 s on 4 vCPUs (Intel Xeon).", "Together these used 17 vCPU-minutes."]}}